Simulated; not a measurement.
{"formula": "YMgPtAu", "space_group": "F-43m", "property": "relaxed structure and formation energy", "method": {"name": "r²SCAN", "program": "our DFT code", "known_error": "On alloys and other crystals with few anions or none in our tests, it missed measured formation enthalpies by 0.05 eV per atom and volumes by 1.5% on average. Its competing phases and elements may have used any of our builds. Put on one zero, their energies agreed within 0.13 meV per atom in nine of ten, but about one magnetic run in fifty ended in another state."}, "notes": ["A learned potential took the relaxation's first steps, and DFT finished it. No distortion of lower symmetry was looked for, except any that an order of spins or orbitals brings, so the crystal may be unstable against one.", "The values with spin–orbit coupling rest on a further run, with no atom moved. All the others leave it out. In our tests on six compounds, our DFT code and VASP differed by 0.01 eV per atom on average in the coupling's effect on the formation energy.", "The hull is built from a list of measured and predicted phases of these elements, in the same method. Most of those were relaxed by a learned potential and then loosely by DFT, which in a few left the potential's cell as it was.", "In our tests the cohesive energies of 22 transition metals missed by 0.4 eV per atom on average, and a compound carries its elements' errors in proportion.", "The states at the Fermi level are averaged over about 0.1 eV.", "The formation energy is relative to hcp Y (ferromagnetic in r²SCAN, unlike the real metal; the moments lower that metal by about 40 meV per Y atom), hcp Mg, fcc Pt and fcc Au.", "Our list of phases has no other structure of this formula, so none was compared."], "structure": {"cell": {"a": 6.794}, "sites": [["Y", "4a", 0, 0, 0], ["Mg", "4b", 0.5, 0.5, 0.5], ["Pt", "4c", 0.25, 0.25, 0.25], ["Au", "4d", 0.75, 0.75, 0.75]], "relaxed_in": "r²SCAN", "before_relaxation": {"source": "a calculated one from the Alexandria database", "space_group": "F-43m", "cell": {"a": 6.84}, "sites": [["Y", "4a", 0, 0, 0], ["Mg", "4b", 0.5, 0.5, 0.5], ["Pt", "4c", 0.25, 0.25, 0.25], ["Au", "4d", 0.75, 0.75, 0.75]]}}, "values": {"formation_energy_eV_per_atom": -0.924, "energy_above_hull_meV_per_atom": 56, "cohesive_energy_eV_per_atom": 4.66, "band_gap_eV": 0.0, "states_at_fermi_level_per_eV_per_atom": 0.52, "unenhanced_sommerfeld_coefficient_mJ_per_K2_per_mol_of_atoms": 1.22, "density_g_per_cm3": 10.7, "volume_Å3_per_atom": 19.6, "magnetic_order": "none", "formation_energy_with_spin_orbit_eV_per_atom": -0.913, "band_gap_with_spin_orbit_eV": 0.0, "states_at_fermi_level_with_spin_orbit_per_eV_per_atom": 0.41, "dimensions_of_bonding": 3, "is_polar": false, "nearest_neighbours_Å": {"Mg–Pt": 2.94, "Y–Au": 2.94, "Y–Pt": 2.94}, "neighbours": {"Y": "4 Pt at 2.94 Å, 4 Au at 2.94 Å and 6 Mg at 3.40 Å", "Mg": "4 Pt at 2.94 Å, 4 Au at 2.94 Å and 6 Y at 3.40 Å", "Pt": "4 Y at 2.94 Å, 4 Mg at 2.94 Å and 6 Au at 3.40 Å", "Au": "4 Y at 2.94 Å, 4 Mg at 2.94 Å and 6 Pt at 3.40 Å"}, "lowest_mixture_of_other_formulas": [{"formula": "MgAu", "space_group": "Pm-3m", "share_of_atoms": 0.5, "formation_energy_eV_per_atom": -0.61, "structure_is_from": "the Materials Project"}, {"formula": "YPt", "space_group": "Pnma", "share_of_atoms": 0.5, "formation_energy_eV_per_atom": -1.351, "structure_is_from": "the Materials Project"}], "energy_above_that_mixture_meV_per_atom": 56}, "notes_on_the_results": {"notes": ["No lower state came from starting with parallel or opposed spins."]}, "run_times": {"relaxation_and_ground_state": ["The learned potential PET-MAD, first guess at the structure, which DFT may not use (4 atoms): 11 s on 4 vCPUs (AMD EPYC).", "Our DFT code, r²SCAN single point, 8 runs: from 4 s (4 atoms, 8×8×8 k-mesh, light settings) to 21 s (8 atoms, 256 k-points, spin-polarised, light settings) on 4 vCPUs (AMD EPYC), summing to 78 s.", "Our DFT code, r²SCAN relaxation, 2 runs (4 atoms): 11 s (8×8×8 k-mesh, 5 steps) and 22 s (14×14×14 k-mesh, 4 steps) on 4 vCPUs (AMD EPYC).", "Our DFT code, r²SCAN single point with band energies (4 atoms, 8×8×8 k-mesh, bands at 108 k-points): 13 s on 4 vCPUs (AMD EPYC).", "Our DFT code, r²SCAN single point with density of states (4 atoms, 12×12×12 k-mesh): 16 s on 4 vCPUs (AMD EPYC).", "Our DFT code, r²SCAN+SOC single point with density of states (4 atoms, 12×12×12 k-mesh): 15 s on 16 vCPUs (AMD EPYC).", "Together these used 14 vCPU-minutes."]}}